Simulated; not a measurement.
{"formula": "Mg2SiO4", "space_group": "P-3m1", "property": "point defect", "of": {"defect": "Sm on Mg's site", "site": ["Mg", "1a", 0, 0, 0]}, "method": {"name": "HSE06 supercell at one k-point, with the atoms held where r²SCAN left them after a search in PBEsol, and corrected for its size, with the 4f electrons of Sm held in the core, as many as Sm³⁺ has", "program": "VASP 6.6.1, with our DFT code for the band gap and the permittivities, and pydefect 0.10.1 for the correction", "known_error": "This sort of defect wasn't checked systematically, but donors' levels deeper than 0.1 eV were 0.3 eV from measured ones on average, and anion vacancies' 0.5 eV; any level at which the 4f shell of Sm gains or loses an electron is missing, and so is any charge that needs one."}, "notes": ["Only the nearest neighbours are listed, so longer bonds may be left out.", "The remaining notes are on the crystal's structure and ground state.", "A real form can lie above another if it is made at high pressure or temperature. DFT can also misrank two forms, as r²SCAN puts rutile above anatase, and hcp Co above bcc.", "The gap in r²SCAN is typically 20 to 30% too narrow, by our tests."], "caution": "Some of these results are doubtful; see the notes after them.", "structure": {"cell": {"a": 5.939, "c": 4.777}, "sites": [["Mg", "1a", 0, 0, 0], ["Mg", "3f", 0.5, 0, 0.5], ["Si", "2d", "1/3", "2/3", 0.073], ["O", "2d", "1/3", "2/3", 0.735], ["O", "6i", 0.1884, 0.8116, 0.2232]], "relaxed_in": "r²SCAN", "starting_structure": "a calculated one from the Materials Project"}, "values": {"host_band_gap_eV": 6.67, "stable_charges": [1, 0], "further_charges_may_be_stable": true, "transition_levels": [{"charges": "+1/0", "above_valence_band_eV": null, "below_conduction_band_eV": null}]}, "ground_state": {"method": "r²SCAN", "program": "our DFT code", "energy_above_hull_meV_per_atom": 66, "magnetic_order": "none"}, "notes_on_the_results": {"notes": ["Charges from +1 to −1 were calculated, in a supercell of 84 atoms whose images lie 9.6 Å apart. There, at one mean-value k-point, away from Γ, VASP relaxed ten defect structures with PBEsol, and then, with r²SCAN, the best at each charge that the defect held. A relaxation stops, often at its first step in the second functional, once it is predicted to gain under 4 meV more in the first or 8 meV in the second, and that gain is counted. One that runs out of steps may have up to 50 meV left. The size correction (after Kumagai and Oba) uses a static permittivity of 6.7 to 7.9 by axis. Of two sites it is on the one that is lowest at a charge of +1, by 2.79 eV in PBEsol. Its other charges were started only there, and on another site its levels may differ.", "VASP then ran HSE06 on two of the defect's structures and on the perfect cell, with the atoms held. Those are the states that were stable in r²SCAN or might become so, and the hybrid hasn't tested any other charge. The valence-band top is the perfect cell's highest level, moved by r²SCAN's step from its k-point to the true top, and the gap of 6.7 eV is HSE06's by our DFT code.", "As the Fermi level rises through the gap, the defect's charge goes from +1 to 0. (+1/0) isn't settled: at a charge of 0, the study in r²SCAN, with self-interaction taken out, traps its electron, and the hybrid binds it less than that study does, and by under 0.6 eV if at all, on a structure from that study. It isn't known whether the defect can turn negative.", "Counting from the valence-band top, the study from r²SCAN's energies, in the same gap, has (+1/0) at 5.75 eV. That study's energy at a charge of 0 isn't plain r²SCAN's, whose self-interaction tends to spread a carrier. The trapped electron's energy is taken from its orbital, as calculated in the same structure without that carrier.", "At a charge of +1, it has 6 O at 2.31 Å, where Mg had 6 O at 2.21 Å.", "With self-interaction taken out, the study in r²SCAN traps an electron 0.92 eV from the conduction-band bottom, at a charge of 0. Methods can differ by half an eV or more on such a carrier, even on one structure.", "The 4f electrons of Sm are held in the core, so any band edge, level or trapping that they would bring is left out. At a charge of −1 the extra electrons spread widely from each of the search's usual starting structures that settled in PBEsol, whose conduction band lies too low. So three distorted starting structures were relaxed again at a k-point where that band lies 1.14 eV higher. None gave a settled structure with those electrons localised in the gap. A DX centre isn't ruled out.", "These further numbers aren't settled. A state at a charge of 0 isn't counted, since a carrier is bound less than in r²SCAN with its self-interaction taken out. If it is counted, then by HSE06's own states, at +1 and 0, (+1/0) lies 0.23 eV below the conduction-band bottom.", "No starting structure put a second electron into the first one's distortion, so a state with two may lie lower than any here, which would deepen its level or add one.", "HSE06 often makes so wide a gap too narrow, by a few tenths of an eV or, in the widest, by over 2 eV, so levels may lie further from one edge or both than is given, and one just inside the true gap may be missed.", "The remaining notes are on the crystal's structure and ground state.", "The crystal lies 66 meV per atom above another structure of this formula, a measured one (COD 9014297) in space group Pnma."]}, "run_times": {"this_property": ["Our DFT code, r²SCAN single point (14 atoms, 80 k-points): 6 s on 4 vCPUs (AMD EPYC).", "Our DFT code, HSE06 single point (14 atoms, 48 k-points): 13 s on 16 vCPUs (AMD EPYC).", "Our DFT code, r²SCAN single point with band energies (14 atoms, 150 k-points, bands at 4 k-points): 9 s on 4 vCPUs (AMD EPYC).", "Our DFT code, r²SCAN DFPT Γ-point phonons, permittivity and Born charges with their ground state (14 atoms, 80 k-points, further k-points of its own for the field's response): 19 s on 16 vCPUs (AMD EPYC).", "pydefect, finite-size charge corrections, 15 runs: 2 to 3 s each on 4 vCPUs, summing to 41 s.", "Its runs, timed or not, include those on the perfect crystal, and the semilocal search for the defect's structures."]}}